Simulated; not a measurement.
{"formula": "CdMnSnCl6", "space_group": "P-31c", "property": "orbital make-up of the electronic states", "method": {"name": "r²SCAN+U+rVV10 (U = 1.7 eV on Mn), with Löwdin's projections of the states", "program": "our DFT code", "known_error": "In our tests on eleven compounds of Cr to Ni, VASP's U, which acts on other orbitals than our DFT code's, gave the d states 1 to 9 points more of the valence edge, in one made the lowest empty state another band's, and moved the d states' centre up by up to 0.4 eV and the anion's p down by up to 0.6 in the five where those were compared, while another choice of orbitals often changes a share by 10 to 60% of itself."}, "notes": ["Our DFT code projects the states on free atoms' orbitals, made orthogonal by Löwdin's method, and our own script averages over energy, so counts and shares are approximate.", "A shell's centre is the mean energy of the middle 80% of its filled states, over all its element's atoms, and its marks are the means around their 10% and 90% points. Its count includes its share of the bonds, so a formally empty shell has one too.", "In our tests against measurement (in arXiv:1505.05245 and arXiv:2007.11150), r²SCAN put the d states of Zn and Cd 1.6 to 3.2 eV too high.", "Energies are from the valence-band top, and states are counted down to −12 eV, or −17 for Cd 4d, Sn 5s, Sn 5p and Cl 3p. A shell may have gaps between its marks, so its centre is a mean and needn't be a level. Weight in a distant band can pull a mark far out, and the centre too.", "The U lowers the filled states of the shell that it acts on and raises the empty ones, so these figures depend on its size.", "The shares of the highest filled and the lowest empty state are means over any states that are degenerate with them. Those within 0.3 eV can differ, since a flatter band nearby can outweigh that state.", "The rest of the states lies in shells that aren't named, such as most elements' outer s, or in no orbital, as between the atoms. At the lowest empty state it is so large that the named shells are a poor description. Most metals' empty p shells aren't projected on, so their neighbours' counts and shares take in part of that weight.", "These states are calculated without spin–orbit coupling, which would split Sn 5p.", "The remaining notes are on the crystal's structure and ground state.", "In our tests on five chlorides and bromides, the gap in r²SCAN with a U was up to 1.5 eV too narrow.", "With spin–orbit coupling a gap in r²SCAN+U+rVV10 is usually too narrow, so it needn't be nearer the real one than the gap without.", "r²SCAN+U+rVV10 can choose the wrong magnetic order, or give one to a crystal that really has none."], "values": {"filled_shells": {"Cd 4d": {"electrons_per_atom": 10.0, "centre_eV": -7.73, "lower_mark_eV": -7.9, "upper_mark_eV": -7.1}, "Mn 3d": {"electrons_per_atom": 5.2, "centre_eV": -3.22, "lower_mark_eV": -4.5, "upper_mark_eV": -1.1}, "Sn 5s": {"electrons_per_atom": 2.0, "centre_eV": -4.61, "lower_mark_eV": -7.6, "upper_mark_eV": -0.3}, "Sn 5p": {"electrons_per_atom": 1.3, "centre_eV": null, "lower_mark_eV": null, "upper_mark_eV": -2.3}, "Cl 3p": {"electrons_per_atom": 5.6, "centre_eV": -2.76, "lower_mark_eV": -4.7, "upper_mark_eV": -1.4}}, "shares_within_0.3_eV_of_the_valence_band_top_percent": {"Cl 3p": 62, "Sn 5s": 24, "Mn 3d": 11, "Sn 5p": 1, "Cd 4d": 1, "the rest": 2}, "shares_within_0.3_eV_of_the_conduction_band_bottom_percent": {"Sn 5p": 44, "Cl 3p": 11, "Mn 3d": 6, "the rest": 38}, "shares_of_the_highest_filled_state_percent": {"Cl 3p": 62, "Sn 5s": 26, "Mn 3d": 10, "Cd 4d": 1, "the rest": 1}, "shares_of_the_lowest_empty_state_percent": {"Sn 5p": 45, "Cl 3p": 9, "Mn 3d": 5, "the rest": 41}}, "structure": {"cell": {"a": 6.607, "c": 12.178}, "sites": [["Cd", "2c", "1/3", "2/3", 0.25], ["Mn", "2d", "2/3", "1/3", 0.25], ["Sn", "2b", 0, 0, 0], ["Cl", "12i", 0.01, 0.3615, 0.6306]], "relaxed_in": "r²SCAN+U+rVV10 (U = 1.7 eV on Mn)", "starting_structure": "a calculated one from the Alexandria database"}, "ground_state": {"method": "r²SCAN+U+rVV10", "program": "our DFT code", "energy_above_hull_meV_per_atom": 27, "magnetic_order": "antiferromagnetic"}, "notes_on_the_results": {"notes": ["Part of Sn 5p lies far down, among the s bands, which pull its lower mark down to −15.1 eV, and can pull its centre too, which comes out at −5.44 eV, so neither is given as a value."]}, "run_times": {"this_property": ["Our DFT code, r²SCAN+U+rVV10 single point with density of states (18 atoms, 75 k-points, 500-point k-mesh for the density of states, spin-polarised): 2.6 min on 16 vCPUs (Intel Xeon)."]}}